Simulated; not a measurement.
{"material": "amorphous Sn₀.₈Ga₀.₂O₁.₉ on Si", "family": "amorphous insulators on silicon, germanium and other cubic channels", "design": {"channel": "Si", "host": "Sn", "guest": "Ga", "share": 0.2, "nitrogen": 0}, "what": "band alignment of amorphous Sn₀.₈Ga₀.₂O₁.₉ and Si(001), as the mean of 10 stacks", "method": "A stack is periodic, with two abrupt interfaces on Si(001), and has no native oxide, interlayer, hydrogen or fixed charge. The insulator has just enough extra anions to take the electrons of the faces' cut bonds. The insulator was melted and quenched between the faces by the learned potential PET-MAD, with every mass set to 25 u, under restraints that keep the channel whole, its back bonds free of anions, the anions apart and the film unpolarised. Then r²SCAN relaxed it for up to about eight steps at one k-point, with the channel's inner planes held, and lined up the two sides by the potentials at their atoms. The insulator's edges are medians over 6 cells of the glass alone, which PET-MAD quenched and r²SCAN relaxed. They are from PBE0 with 1/ε∞ of exact exchange, in one snapshot of PET-MAD's zero-point and 300 K vibrations. The channel's edges are HSE06's at r²SCAN's lattice, with the valence edge raised as spin–orbit coupling raises r²SCAN's. The code is our DFT code, but for the channel's lattice and spin–orbit shift and the glass's ε∞, which are VASP's. The optical permittivity is from r²SCAN in VASP.", "check_against_measurements": {"summary": "This method failed its check, against internal photoemission from one group on 12 channels and photoemission from seven groups on silicon. Between channels, a change in the insulator's conduction edge over the channel's valence edge was 0.68 eV off (root mean square), where 0.5 was allowed and predicting no change gives 0.70. A change of insulator was 0.69 eV off for electrons, against 0.64, and 0.87 for holes, against 0.92. Without silica, both were about twice as far off as predicting no change. Against internal photoemission, the conduction edges of insulators other than silica lay 0.5 eV too low on silicon, on average, and 0.5 eV too high on germanium. Barriers for holes were 0.7 eV too high on average, and Al₂O₃'s and HfO₂'s on silicon 0.9 to 2.3 eV too high. Nine of the alloy channels weren't compared, SiGe among them. The channel's gap, which the barrier for electrons subtracts, is unchecked, as are the density, the permittivity and the bonds.", "properties": {}}, "caveats": ["The potential feels no long-range field, and it sets where the ions near the interface end up, and so the interface's dipole. Melting eight pairs again in r²SCAN moved their mean barriers by up to 0.7 eV, and the standard errors leave that out.", "A stack has a gap if r²SCAN gives it over 0.3 eV at its one k-point. The others are averaged in, and the mean is unsound if they are the majority.", "By our own rule, a cell is partly crystallised if its cations' strongest Bragg peak is over half a perfect crystal's. Glassy ones have 0.15 to 0.4 of it, and some lie between.", "The hybrid's gaps of these glasses can miss those of real films by about 2 eV either way. Silica's is 9.9 eV against a measured 8.9 (Afanas'ev and Stesmans, 2000)."], "percent_of_stacks_with_a_gap": 10.0, "channel_gap_ev": 1.117, "values": {"electron_barrier_ev": null, "hole_barrier_ev": null, "insulator_gap_ev": 3.061, "density_g_cm3": 5.925, "optical_permittivity": 3.996}, "standard_errors_of_sampling": {"electron_barrier_ev": 0.084, "hole_barrier_ev": 0.086, "insulator_gap_ev": 0.084, "density_g_cm3": 0.071, "optical_permittivity": 0.053}, "standard_deviation_between_stacks_ev": 0.216, "with_the_glass_edges_from": {"r2scan": {"electron_barrier_ev": null, "hole_barrier_ev": null}, "hse06": {"electron_barrier_ev": null, "hole_barrier_ev": null}, "dielectric_dependent_pbe0_at_rest": {"electron_barrier_ev": null, "hole_barrier_ev": null}}, "partly_crystallised_but_counted_with_the_rest": {"stacks": "0 of 10", "cells_of_the_glass": "0 of 6"}, "definitions": "The barrier for holes is the channel's valence edge less the insulator's, and that for electrons is the insulator's conduction edge less the channel's. By our own rule, the glass's valence edge passes over one filled level for every 20 anions, which in oxides usually puts it 0.2 to 0.7 eV under the highest, and with nitrogen can put it further. Its conduction edge passes over up to as many empty levels that are spread over fewer than ten atoms.", "notes_on_the_results": {"why_null": "Most of this design's stacks have no gap, so charge can cross their interfaces and pin the line-up. The mean barriers are left null, as are those of each stack with no gap."}, "run_times": ["r²SCAN and HSE06 on the channel's crystal in our DFT code (8 atoms): 26 s on 16 vCPUs (Intel Xeon).", "melt, quench and vibrations of the glass with PET-MAD, 6 runs (116 atoms): 1,945 to 2,359 s each on 4 vCPUs (AMD EPYC, Intel Xeon).", "r²SCAN relaxation of the glass in our DFT code, 6 runs (116 atoms): 123 to 520 s each on 16 vCPUs (AMD EPYC, Intel Xeon).", "levels of the glass in our DFT code, once with HSE06 and twice with dielectric-dependent PBE0, 6 runs (116 atoms): 634 to 884 s each on 16 vCPUs (Intel Xeon).", "melt and quench of the insulator on the channel with PET-MAD, 10 runs (220 atoms): 538 to 1,325 s each on 16 vCPUs (AMD EPYC, Intel Xeon).", "r²SCAN relaxation of the stack in our DFT code, 10 runs (220 atoms): 168 to 355 s each on 16 vCPUs (AMD EPYC, Intel Xeon)."]}